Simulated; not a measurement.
{"formula": "Ca2Al3O6F", "space_group": "P-1", "property": "spin–orbit splittings at the band edges", "method": {"name": "r²SCAN with spin–orbit coupling", "program": "dft", "known_error": "In our tests on 11 semiconductors with no atom heavier than tellurium, r²SCAN's split-off energies were typically 5% under the measured ones (in Carrier and Wei, arXiv:cond-mat/0403409), while its gaps are usually too narrow, and its spin splittings have had only one test against measurement (Sakano et al., arXiv:1205.3005)."}, "notes": ["The bands, and so the gap, were made self-consistent with spin–orbit coupling, with no atom moved.", "The crystal has an inversion, which with time reversal keeps every level twofold, so no band's spins are split.", "Coordinates of k are in the reciprocal axes of the conventional cell.", "The remaining notes are on the crystal's structure and ground state.", "The gap in r²SCAN is typically 20 to 30% too narrow, by our tests."], "structure": {"cell": {"a": 6.975, "b": 10.222, "c": 10.242, "alpha": 114.59, "beta": 103.24, "gamma": 103.44}, "sites": [["Ca", "2i", 0.1645, 0.3674, 0.4028], ["Ca", "2i", 0.1895, 0.9718, 0.33], ["Ca", "2i", 0.2172, 0.0013, 0.9912], ["Ca", "2i", 0.2393, 0.4021, 0.0301], ["Al", "2i", 0.0049, 0.453, 0.7621], ["Al", "2i", 0.236, 0.2313, 0.6915], ["Al", "2i", 0.3374, 0.6756, 0.7254], ["Al", "2i", 0.3348, 0.9479, 0.6793], ["Al", "2i", 0.3951, 0.7296, 0.0469], ["Al", "2i", 0.4474, 0.6942, 0.4536], ["O", "2i", 0.0286, 0.2806, 0.7427], ["O", "2i", 0.1098, 0.5092, 0.6466], ["O", "2i", 0.1391, 0.5916, 0.9575], ["O", "2i", 0.1611, 0.0393, 0.6518], ["O", "2i", 0.2303, 0.8214, 0.7434], ["O", "2i", 0.2491, 0.5389, 0.2812], ["O", "2i", 0.2911, 0.2504, 0.5411], ["O", "2i", 0.404, 0.8671, 0.5195], ["O", "2i", 0.4149, 0.9194, 0.1669], ["O", "2i", 0.4511, 0.6279, 0.5863], ["O", "2i", 0.4573, 0.3483, 0.8643], ["O", "2i", 0.4882, 0.2592, 0.0874], ["F", "2i", 0.0343, 0.1547, 0.9564], ["F", "2i", 0.1393, 0.1295, 0.2101]], "relaxed_in": "r²SCAN", "starting_structure": "a calculated one from the Materials Project"}, "values": {"r²SCAN_gap_without_the_coupling_eV": 5.27, "r²SCAN_gap_with_the_coupling_eV": 5.27, "valence_top_at": "near k = (−0.29, 0.12, 0.13)", "conduction_bottom_at": "Γ", "valence_spin_splitting_meV": 0, "valence_spin_splitting_coefficient_α_eV_Å": 0, "conduction_spin_splitting_meV": 0, "conduction_spin_splitting_coefficient_α_eV_Å": 0}, "ground_state": {"method": "r²SCAN", "program": "dft", "energy_above_hull_meV_per_atom": 10, "magnetic_order": "none"}, "notes_on_the_results": {"notes": ["Without the coupling, neither edge is a threefold level that lies clear of the other bands, so no split-off energy is given."]}, "run_times": {"this_property": ["r²SCAN+SOC single point with band energies (48 atoms, 16 k-points, with a search for the band edges over many further k-points): 58 s on 16 vCPUs (AMD EPYC)."]}}